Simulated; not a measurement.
{"reaction": "[Ga(H₂O)₆]³⁺ + C₁₀H₁₂N₂O₈⁴⁻ ⇌ [Ga(C₁₀H₁₂N₂O₈)]⁻ + 6 H₂O", "what": "Binding of C₁₀H₁₂N₂O₈⁴⁻, to give Ga(III) with 1 × ethylenediaminetetraacetate, at a net charge of −1", "ligand": {"name": "ethylenediaminetetraacetate", "as_a_neutral_molecule": "C₁₀H₁₆N₂O₈", "SMILES_without_its_movable_protons,_and_with_its_donors_numbered": "[O-:3]C(=[O:7])C[N:1](CC([O-:4])=[O:8])CC[N:2](CC([O-:5])=[O:9])CC([O-:6])=[O:10]"}, "about": "An equilibrium in water at 25 °C and infinite dilution, of the sort that decides what wet etches, cleans and polishes dissolve and keep in solution. A complex here has one central atom, and is given in its lowest form found, with whatever number of bound waters that has. Ions and ligands are crossed to fill series, so many of these species would really precipitate, polymerise or react further, or form too slowly to be seen, and none of that is considered.", "series": ["Binding of C₁₀H₁₂N₂O₈⁴⁻, to give M(III) with 1 × ethylenediaminetetraacetate, at a net charge of −1", "Binding of L, with a charge of −4, to give Ga(III) with 1 × L, at a net charge of −1", "Binding of C₁₀H₁₂N₂O₈⁴⁻, to give Ga(III) with n × ethylenediaminetetraacetate, at a net charge of +3 − 4n"], "method": {"solvent": "There are two models of the water, both inside a continuum. The fuller one gives each solute 12 explicit outer waters, beyond any that are bound to its centre. The other has no outer waters. The continuum has no hydrogen bonds, and hydrates small or highly charged ions too weakly, so without outer waters a reaction that neutralises charge is often too favourable by many powers of ten.", "structures": "The learned potential OrbMol-v2, with a cheap continuum and corrections from DFT, searched the number of bound waters, the donors, the protons' places, the shape and the conformation. The lowest forms were then relaxed in B3LYP-D4 by PySCF, in C-PCM water with SMD's radii, with def2-SVP on H to F, def2-TZVP on heavier atoms (less the main groups' f functions), and diffuse functions on N, chalcogens and halogens. They were ranked by their free energy in ωB97M-V, the main method, less 8 kJ/mol for each bound water, which is our estimate of its gain from outer waters. The lowest was given outer waters, as were any close second and any likely form with one or two more bound waters, which may last only among outer ones. The lowest of those was then taken, by that method and the potential's vibrations, or by DFT's own where those were in doubt. It's used in every method. The model with no outer waters uses the form from which that cluster was begun, which needn't be its own lowest. Except under its clusters, a species is described below as it is with no outer waters.", "outer_waters": "The learned potential searched about 250 arrangements of the outer waters on that form, and B3LYP-D4 relaxed the whole of the likeliest cluster in which the solute keeps its protons and ligands. Its vibrations are from one-sided differences of DFT's forces, less the potential's estimate of their anharmonic error. A solute X has the chemical potential of X(H₂O)₁₂, less that of (H₂O)₁₂ at a twelfth of the liquid's concentration. One minimum so stands for the liquid's many arrangements. Bound waters may come off as it relaxes, which leaves more than 12 outer ones, and those further ones are subtracted at water's own chemical potential. The solute's conformation isn't searched again among the waters, so it may keep an inner hydrogen bond that they would really open. A free ligand, or an ion with only water's ligands, usually has the mean of two or three independent searches. Any CCSD(T) value with outer waters is ωB97M-V's, plus what CCSD(T) changes in the reaction without them, in which each proton is for this counted as H₃O⁺ less H₂O. There is none if a species has another form among the waters.", "free_energies": "All methods share the terms for nuclear motion: a rigid rotor with B3LYP-D4's unscaled harmonic vibrations, from differences of its forces, with Grimme's free-rotor entropy for modes under about 100 cm⁻¹. Small imaginary wavenumbers, which waters' nearly free turns often give, count as real. The terms include the spin's multiplicity and the symmetry number, which for a complex and its clusters is that of its donors on the nearest ideal polyhedron, halved if it's chiral and its ligand isn't. A linear complex has the whole molecule's, if that is larger. Other forms, conformers and orbital degeneracy aren't counted. Solutes are at 1 mol/L, and water is the pure liquid.", "energies": "Final energies are single points by PySCF, in the def2-TZVPD basis with density fitting, in SMD's continuum of water at 25 °C, with SMD18's radii for Br and I and at least 2 Å for each metal. Elements past Kr have def2's scalar-relativistic core potentials, and there is no other relativity, no spin–orbit coupling and no counterpoise correction. The second continuum is C-PCM, with 1.2 times the van der Waals radii (1.32 Å for H, and at least 2.4 Å for metals) and no surface tensions. The values in a vacuum are on the same structures. There most ions with two or more negative charges don't bind their last electrons, which only the basis holds in.", "water": "With outer waters, a water molecule's chemical potential is the step from (H₂O)₁₂ to (H₂O)₁₃, by the means of about 16 searches of each. Without them, it's that of one molecule in the continuum, at 55.34 mol/L.", "properties": "Charges, spins and Wiberg's bond orders are of ωB97M-V's orbitals in SMD, in intrinsic atomic orbitals that are built on the free atoms' Hartree–Fock orbitals. The frontier levels are that calculation's too, where the lowest empty one is often a diffuse state, and the dipole is about the centre of mass.", "tests": "Of 464 species that were searched again with twice the starts, 13 came out over 14 kJ/mol lower with outer waters, which is 2.5 powers of ten in a constant, and 13 as much higher. The largest fall was 25 kJ/mol. Of 925 searches of outer waters on ions that had several, 1 ended over 25 kJ/mol above their middle one, or the lower of two. Such a stray is left out, but wouldn't be noticed in a complex with a ligand, which nearly always has only one. In 189 reactions with no outer waters, ωB97M-V/def2-QZVPPD was 2.9 kJ/mol from the main method on average (4.2% of their free energies' mean size). In 189 reactions with no outer waters, ωB97M-V by Psi4 was 0.9 kJ/mol from the main method on average (1.3% of their free energies' mean size).", "runs": "The runs below include those on rival forms, whose warnings needn't apply to the forms that are used."}, "doubts": ["Some of these results are doubtful; see the notes after them."], "results": [{"model": "with 12 outer waters", "equation": "[Ga(H₂O)₆]³⁺ + C₁₀H₁₂N₂O₈⁴⁻ ⇌ [Ga(C₁₀H₁₂N₂O₈)]⁻ + 6 H₂O", "known_error": "Against 553 binding constants that were measured, or follow from measured constants, ωB97M-V's values with 12 outer waters were 2.5 powers of ten off on average (50% of their mean size), with a mean error of +1.8. The other methods' average misses were: PBE0-D3(BJ) 3.3, r²SCAN-D4 2.9, CCSD(T) 2.5 (on 131). Between like-charged cases that differ only in the ion or the ligand, the 2741 changes were off by 67% of their measured mean size, and 92% of the 1754 of a power of ten or more had the right sign. Within one oxidation state, the 2708 changes were off by 67% of their measured mean size, and 92% of the 1736 of a power of ten or more had the right sign. The check of ωB97M-V, whose marks were 2 powers of ten, 50% and 85%, was missed. For the 80 with a ligand that we class, like this one, as binding by three or more donors, the mean error was +6.2, with a standard deviation of 4.0. For the 6 with this case's charges, the mean error was +11.4, with a standard deviation of 2.8. For the 7 with this ion, the mean error was +3.3, with a standard deviation of 3.2. For the 21 with this ligand, the mean error was +11.7, with a standard deviation of 2.4.", "scatter": "Independent searches of one solute's outer waters scatter by about 6 kJ/mol, which here is a standard deviation of about 1.3 in the value.", "log₁₀ K of binding": {"ωB97M-V": 37.8, "PBE0-D3(BJ)": 41.4, "r²SCAN-D4": 38.0}, "agreement": "The 3 methods agree in sign, and span 3.6, or 10% of ωB97M-V's value. They share the structures and the model of the water, whose errors aren't in that spread."}, {"model": "with no outer waters", "equation": "[Ga(H₂O)₆]³⁺ + C₁₀H₁₂N₂O₈⁴⁻ ⇌ [Ga(C₁₀H₁₂N₂O₈)]⁻ + 6 H₂O", "known_error": "Against 553 binding constants that were measured, or follow from measured constants, ωB97M-V's values with no outer waters were 9.3 powers of ten off on average (185% of their mean size), with a mean error of +9.3. The other methods' average misses were: PBE0-D3(BJ) 10.0, r²SCAN-D4 10.1, LC-ωPBE-D3(BJ) 10.4, CCSD(T) 9.1 (on 188). Between like-charged cases that differ only in the ion or the ligand, the 2741 changes were off by 121% of their measured mean size, and 93% of the 1754 of a power of ten or more had the right sign. Within one oxidation state, the 2708 changes were off by 120% of their measured mean size, and 93% of the 1736 of a power of ten or more had the right sign. The check of ωB97M-V, whose marks were 2 powers of ten, 50% and 85%, was missed. For the 80 with a ligand that we class, like this one, as binding by three or more donors, the mean error was +16.8, with a standard deviation of 9.9. For the 6 with this case's charges, the mean error was +37.6, with a standard deviation of 11.6. For the 7 with this ion, the mean error was +16.2, with a standard deviation of 8.6. For the 21 with this ligand, the mean error was +27.0, with a standard deviation of 9.8.", "log₁₀ K of binding": {"ωB97M-V": 71.0, "PBE0-D3(BJ)": 72.1, "r²SCAN-D4": 69.8, "LC-ωPBE-D3(BJ)": 75.5}, "agreement": "The 4 methods agree in sign, and span 5.7, or 8% of ωB97M-V's value. They share the structures and the model of the water, whose errors aren't in that spread.", "in_another_continuum": {"ωB97M-V in C-PCM": 96.2}}], "free_energy's_parts_kJ_per_mol": {"ωB97M-V energy in a vacuum": -4155.8, "ωB97M-V SMD solvation": 3863.8, "B3LYP-D4 nuclear motion, with spin and symmetry": -113.4, "total with no outer waters": -405.4, "ωB97M-V change to the model with outer waters": 189.6, "total with 12 outer waters": -215.8}, "species": [{"species": "[Ga(H₂O)₆]³⁺", "spin": "singlet", "coordination_number": 6, "shape": "octahedral", "bonds_to_the_centre": [{"donor": "H₂O", "B3LYP-D4_lengths_Å": [1.991, 1.992, 1.993, 1.997, 1.997, 1.997], "ωB97M-V_bond_orders": [0.4, 0.4, 0.4, 0.41, 0.41, 0.41]}], "ωB97M-V_charges_e": {"Ga": 1.45, "H₂O, on average": 0.26}, "most_positive_proton": {"on": "O", "ωB97M-V_charge_e": 0.459, "B3LYP-D4_bond_length_Å": 0.974}, "ωB97M-V_levels_eV": {"highest filled": -13.334, "lowest empty": 0.024}, "ωB97M-V_dipole_D": 5.44, "ωB97M-V_SMD_solvation_energy_kJ_per_mol": -2002.0, "B3LYP-D4_zero_point_energy_kJ_per_mol": 399.4, "symmetry_number": 24, "searched": {"relaxations by the learned potential": 264, "constitutions ranked by DFT": 7, "forms that DFT began to relax": 4}, "its_clusters_with_outer_waters": [{"hydrogen_bonds_given_to_the_outer_waters": 12, "hydrogen_bonds_taken_from_them": 1, "ωB97M-V_charge_on_them_e": 1.03, "B3LYP-D4_bonds_to_the_centre_Å": {"H₂O": [1.981, 1.985, 1.989, 1.994, 2.031, 2.034]}, "ωB97M-V_chemical_potential_less_that_with_no_outer_waters_kJ_per_mol": -91.6}, {"hydrogen_bonds_given_to_the_outer_waters": 12, "hydrogen_bonds_taken_from_them": 2, "ωB97M-V_charge_on_them_e": 1.04, "B3LYP-D4_bonds_to_the_centre_Å": {"H₂O": [1.981, 1.982, 1.991, 1.997, 2.013, 2.026]}, "ωB97M-V_chemical_potential_less_that_with_no_outer_waters_kJ_per_mol": -92.7}, {"hydrogen_bonds_given_to_the_outer_waters": 12, "hydrogen_bonds_taken_from_them": 1, "ωB97M-V_charge_on_them_e": 1.04, "B3LYP-D4_bonds_to_the_centre_Å": {"H₂O": [1.988, 1.988, 1.991, 1.993, 2.008, 2.031]}, "ωB97M-V_chemical_potential_less_that_with_no_outer_waters_kJ_per_mol": -103.5}]}, {"species": "C₁₀H₁₂N₂O₈⁴⁻", "spin": "singlet", "ωB97M-V_most_negative_donor's_charge_e": -0.8, "ωB97M-V_levels_eV": {"highest filled": -7.867, "lowest empty": 1.064}, "ωB97M-V_dipole_D": 9.21, "ωB97M-V_SMD_solvation_energy_kJ_per_mol": -2376.1, "B3LYP-D4_zero_point_energy_kJ_per_mol": 605.6, "symmetry_number": 1, "searched": {"relaxations by the learned potential": 352, "constitutions ranked by DFT": 1, "forms that DFT began to relax": 5}, "its_clusters_with_outer_waters": [{"hydrogen_bonds_given_to_the_outer_waters": 0, "hydrogen_bonds_taken_from_them": 13, "ωB97M-V_charge_on_them_e": -1.1, "ωB97M-V_chemical_potential_less_that_with_no_outer_waters_kJ_per_mol": -44.9}, {"hydrogen_bonds_given_to_the_outer_waters": 0, "hydrogen_bonds_taken_from_them": 13, "ωB97M-V_charge_on_them_e": -1.1, "ωB97M-V_chemical_potential_less_that_with_no_outer_waters_kJ_per_mol": -43.7}, {"hydrogen_bonds_given_to_the_outer_waters": 0, "hydrogen_bonds_taken_from_them": 13, "ωB97M-V_charge_on_them_e": -1.13, "ωB97M-V_chemical_potential_less_that_with_no_outer_waters_kJ_per_mol": -47.0}]}, {"species": "[Ga(C₁₀H₁₂N₂O₈)]⁻", "spin": "singlet", "coordination_number": 6, "shape": "distorted octahedral", "opposite_each_other": ["amine N of C₁₀H₁₂N₂O₈ and carboxyl O of C₁₀H₁₂N₂O₈", "amine N of C₁₀H₁₂N₂O₈ and carboxyl O of C₁₀H₁₂N₂O₈", "carboxyl O of C₁₀H₁₂N₂O₈ and carboxyl O of C₁₀H₁₂N₂O₈"], "bonds_to_the_centre": [{"donor": "carboxyl O of C₁₀H₁₂N₂O₈", "B3LYP-D4_lengths_Å": [1.958, 1.958, 1.992, 1.992], "ωB97M-V_bond_orders": [0.47, 0.47, 0.43, 0.43]}, {"donor": "amine N of C₁₀H₁₂N₂O₈", "B3LYP-D4_lengths_Å": [2.133, 2.133], "ωB97M-V_bond_orders": [0.32, 0.32]}], "ωB97M-V_charges_e": {"Ga": 1.21, "C₁₀H₁₂N₂O₈": -2.22}, "ωB97M-V_levels_eV": {"highest filled": -9.832, "lowest empty": 0.833}, "ωB97M-V_dipole_D": 19.72, "ωB97M-V_SMD_solvation_energy_kJ_per_mol": -329.6, "B3LYP-D4_zero_point_energy_kJ_per_mol": 630.5, "symmetry_number": 1.0, "searched": {"relaxations by the learned potential": 1188, "constitutions ranked by DFT": 45, "forms that DFT began to relax": 8}, "other_forms": [{"form": "[Ga(C₁₀H₁₂N₂O₈)(H₂O)]⁻", "spin": "singlet", "shape": "octahedral", "donors": {"amine N of C₁₀H₁₂N₂O₈": 2, "carboxyl O of C₁₀H₁₂N₂O₈": 3, "H₂O": 1}, "free_energy_above_it_with_no_outer_waters_kJ_per_mol": {"ωB97M-V": 27.6, "PBE0-D3(BJ)": 22.0, "r²SCAN-D4": 18.6, "LC-ωPBE-D3(BJ)": 28.9}}], "B3LYP-D4_harmonic_wavenumbers_cm⁻¹": "43 50 56 80 109 111 160 170 197 206 231 237 241 250 282 308 313 347 353 379 389 403 407 433 483 500 535 541 545 557 582 592 631 671 736 738 744 747 856 889 928 930 936 939 978 978 981 988 1008 1032 1062 1119 1125 1128 1188 1229 1255 1289 1291 1307 1320 1331 1334 1334 1342 1357 1360 1374 1389 1391 1406 1428 1432 1443 1447 1473 1480 1660 1663 1674 1684 3074 3077 3078 3079 3081 3082 3133 3136 3137 3142 3142 3145", "B3LYP-D4_atoms_Å": "Ga 0.000 0.000 0.000; O 1.416 0.148 -1.345; C 1.152 -0.437 -2.472; O 1.973 -0.566 -3.382; C -0.261 -1.022 -2.632; N -1.209 -0.351 -1.722; C -1.638 0.971 -2.242; C -1.336 2.134 -1.300; O -1.760 3.260 -1.585; O -0.635 1.871 -0.254; C -2.353 -1.175 -1.250; C -2.834 -0.661 0.108; N -1.709 -0.681 1.080; C -1.788 0.299 2.180; C -0.381 0.712 2.642; O 0.580 0.559 1.785; O -0.223 1.187 3.768; C -1.408 -2.047 1.573; C -0.137 -2.653 0.982; O 0.587 -1.888 0.244; O 0.142 -3.828 1.245; H -0.575 -0.949 -3.683; H -0.197 -2.086 -2.365; H -2.716 0.968 -2.459; H -1.120 1.186 -3.187; H -3.180 -1.143 -1.974; H -2.015 -2.216 -1.172; H -3.668 -1.283 0.466; H -3.198 0.371 0.026; H -2.361 -0.086 3.036; H -2.284 1.210 1.817; H -1.276 -2.030 2.664; H -2.248 -2.726 1.363", "its_clusters_with_outer_waters": [{"hydrogen_bonds_given_to_the_outer_waters": 0, "hydrogen_bonds_taken_from_them": 8, "ωB97M-V_charge_on_them_e": -0.47, "B3LYP-D4_bonds_to_the_centre_Å": {"carboxyl O of C₁₀H₁₂N₂O₈": [1.955, 1.958, 1.983, 2.003], "amine N of C₁₀H₁₂N₂O₈": [2.127, 2.132]}, "ωB97M-V_chemical_potential_less_that_with_no_outer_waters_kJ_per_mol": -5.7}], "the_first_cluster's_B3LYP-D4_atoms_Å": "Ga 0.000 0.000 0.000; O 1.455 0.143 -1.302; C 1.098 -0.086 -2.518; O 1.907 -0.205 -3.450; C -0.401 -0.253 -2.797; N -1.199 0.365 -1.719; C -1.303 1.837 -1.879; C -0.773 2.623 -0.684; O -0.915 3.854 -0.661; O -0.188 1.959 0.245; C -2.514 -0.272 -1.438; C -2.905 -0.038 0.023; N -1.840 -0.565 0.918; C -1.734 0.068 2.246; C -0.282 0.037 2.734; O 0.642 -0.065 1.845; O -0.046 0.134 3.949; C -1.866 -2.046 1.011; C -0.796 -2.720 0.167; O 0.144 -1.977 -0.291; O -0.855 -3.946 -0.015; H -0.644 0.164 -3.784; H -0.599 -1.334 -2.824; H -2.346 2.133 -2.057; H -0.725 2.161 -2.756; H -3.291 0.137 -2.100; H -2.428 -1.345 -1.651; H -3.866 -0.530 0.233; H -3.024 1.033 0.228; H -2.387 -0.410 2.988; H -2.018 1.127 2.168; H -1.678 -2.359 2.048; H -2.852 -2.438 0.727; O 2.673 0.068 4.401; H 1.693 0.139 4.302; H 2.831 0.046 5.357; O 0.753 -3.862 4.181; H 0.090 -3.239 4.560; H 1.533 -3.312 3.897; O 1.145 -0.625 -6.089; H 0.678 -1.474 -6.108; H 1.379 -0.493 -5.143; O -2.283 5.189 -2.664; H -3.142 5.418 -2.281; H -1.815 4.696 -1.949; O 2.780 -2.716 0.597; H 2.754 -3.703 0.570; H 1.907 -2.447 0.252; O 0.973 -5.045 -1.771; H 0.543 -5.816 -2.170; H 0.285 -4.639 -1.190; O -1.116 -2.108 5.247; H -1.040 -2.042 6.211; H -0.812 -1.239 4.907; O 2.931 -2.497 3.346; H 2.889 -1.567 3.664; H 2.871 -2.463 2.360; O 0.225 -5.553 2.103; H -0.270 -5.048 1.430; H 0.355 -4.917 2.849; O 2.526 -5.481 0.512; H 1.780 -5.573 1.151; H 2.072 -5.458 -0.361; O 4.588 -0.347 -2.704; H 5.066 -0.563 -3.518; H 3.644 -0.288 -2.978; O 1.529 -5.921 5.823; H 1.421 -6.713 5.275; H 1.248 -5.175 5.239"}], "notes_on_the_results": {"doubts": ["[Ga(C₁₀H₁₂N₂O₈)]⁻: In a cluster with outer waters: It has an imaginary wavenumber of 104i cm⁻¹, which was counted as real, so it may not be a minimum."]}, "run_times": ["a search by a learned potential (OrbMol-v2, with a cheap continuum), with single points by B3LYP-D4 in C-PCM water in PySCF, 2 runs (3 to 22 atoms): 18 to 231 s each on 8 vCPUs (AMD EPYC).", "relaxation of the likeliest forms by B3LYP-D4 in C-PCM water, in PySCF (19 atoms): 287 s on 8 vCPUs (AMD EPYC).", "a search by a learned potential (OrbMol-v2, with a cheap continuum), with single points and forces by B3LYP-D4 in C-PCM water in PySCF (22 atoms): 124 s on 8 vCPUs (Intel Xeon).", "relaxation of the likeliest forms by B3LYP-D4 in C-PCM water, in PySCF (3 atoms): 17 s on 4 vCPUs (AMD EPYC).", "vibrations by B3LYP-D4 in C-PCM water, in PySCF (3 atoms): 5 s on 4 vCPUs (AMD EPYC).", "def2-TZVPD single points in PySCF, in four functionals in SMD water, and in ωB97M-V also in C-PCM and a vacuum, 4 runs (3 to 19 atoms): 11 to 355 s each on 4 vCPUs (AMD EPYC, Intel Xeon).", "vibrations by B3LYP-D4 in C-PCM water, in PySCF (19 atoms): 291 s on 16 vCPUs (Intel Xeon).", "a search of outer waters by a learned potential (OrbMol-v2, with a cheap continuum), 7 runs (55 to 69 atoms): 715 to 2,049 s each on 32 vCPUs (AMD EPYC, Intel Xeon).", "relaxation with outer waters by B3LYP-D4 in C-PCM water, in PySCF, 3 runs (55 atoms): 715 to 1,029 s each on 16 vCPUs (AMD EPYC, Intel Xeon).", "vibrations with outer waters by B3LYP-D4 in C-PCM water, in PySCF, 26 runs (55 to 69 atoms): 1,542 to 4,373 s each on 32 vCPUs (AMD EPYC, Intel Xeon).", "def2-TZVPD single points in PySCF, in three functionals in SMD water, 3 runs (55 atoms): 912 to 1,044 s each on 16 vCPUs (AMD EPYC).", "a search by a learned potential (OrbMol-v2, with a cheap continuum), with single points by B3LYP-D4 in C-PCM water in PySCF, 2 runs (32 to 45 atoms): 749 to 1,432 s each on 16 vCPUs (AMD EPYC).", "relaxation of the likeliest forms by B3LYP-D4 in C-PCM water, in PySCF, 2 runs (32 to 36 atoms): 1,330 to 1,535 s each on 16 vCPUs (AMD EPYC).", "def2-TZVPD single points in PySCF, in four functionals in SMD water, and in ωB97M-V also in C-PCM and a vacuum, 4 runs (32 atoms): 1,135 to 1,642 s each on 8 vCPUs (AMD EPYC).", "vibrations by B3LYP-D4 in C-PCM water, in PySCF, 3 runs (32 to 36 atoms): 958 to 2,099 s each on 32 vCPUs (AMD EPYC).", "relaxation with outer waters by B3LYP-D4 in C-PCM water, in PySCF, 4 runs (68 to 69 atoms): 1,056 to 1,871 s each on 32 vCPUs (AMD EPYC).", "def2-TZVPD single points in PySCF, in three functionals in SMD water, 4 runs (68 to 69 atoms): 1,311 to 1,363 s each on 60 vCPUs (Intel Xeon).", "a search by a learned potential (OrbMol-v2, with a cheap continuum), with single points and forces by B3LYP-D4 in C-PCM water in PySCF, 2 runs (45 atoms): 1,407 to 2,440 s each on 16 vCPUs (AMD EPYC, Intel Xeon).", "def2-TZVPD single points in PySCF, in four functionals in SMD water, and in ωB97M-V also in C-PCM and a vacuum, 4 runs (33 to 36 atoms): 903 to 1,068 s each on 16 vCPUs (AMD EPYC, Intel Xeon).", "a search for forms with more bound waters by a learned potential (OrbMol-v2, with a cheap continuum), with single points by B3LYP-D4 in C-PCM water in PySCF (36 atoms): 109 s on 16 vCPUs (Intel Xeon)."]}